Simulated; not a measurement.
{"formula": "K5Nb(CN)8", "space_group": "I-4", "property": "Bader charges", "method": {"name": "r²SCAN, with Bader's analysis of the density", "program": "our DFT code", "known_error": "In our tests on over 100 crystals, our DFT code's and VASP's mean charges of an element differed by 0.01 e in the median, and by about 0.3 e at most, in perchlorates, where our DFT code's match a calculation with all the electrons."}, "notes": ["Sites are numbered by element in the order of the structure's list, and are given only where an element's atoms differ by 0.05 e or more.", "A Bader charge is not an oxidation state: in a salt it's usually smaller, and in an alloy it also counts how the atoms share the space.", "Our own script averages the atoms' charges, and gives any maximum of the density on a bond between two like atoms of a non-metal or metalloid to those atoms.", "The remaining notes are on the crystal's structure and ground state.", "The gap in r²SCAN is typically 20 to 30% too narrow, by our tests."], "structure": {"cell": {"a": 9.197, "c": 9.091}, "sites": [["K", "2a", 0, 0, 0], ["K", "8g", 0.1283, 0.2313, 0.6447], ["Nb", "2c", 0, 0.5, 0.25], ["C", "8g", 0.0341, 0.364, 0.0465], ["C", "8g", 0.0651, 0.274, 0.3077], ["N", "8g", 0.0471, 0.2963, 0.9387], ["N", "8g", 0.1006, 0.1536, 0.3303]], "relaxed_in": "r²SCAN", "starting_structure": "a measured one from the Crystallography Open Database"}, "values": {"mean_charges_e": {"K": 0.88, "Nb": 2.01, "C": 0.71, "N": -1.51}, "charges_of_unlike_sites_e": {"C1": 0.75, "C2": 0.66}, "mean_basin_volumes_Å3": {"K": 21.0, "Nb": 10.9, "C": 10.8, "N": 22.4}}, "ground_state": {"method": "r²SCAN", "program": "our DFT code", "energy_above_hull_meV_per_atom": 141, "magnetic_order": "none"}, "run_times": {"this_property": ["Our DFT code, r²SCAN single point with Bader charges (22 atoms, 96 k-points): 29 s on 4 vCPUs (AMD EPYC)."]}}